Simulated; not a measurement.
{"formula": "ScMg4Hf", "space_group": "P4/mmm", "property": "electric field gradients and quadrupole couplings", "method": {"name": "r²SCAN", "program": "dft", "known_error": "In our tests on 74 crystals, none a known magnet or with a U, 83 quadrupole couplings lay typically 10% from the measured ones, but small ones can be far off, and in four salts with nearly degenerate d orbitals Fe's Mössbauer splittings were mostly 1.6 to 3 times too large."}, "notes": ["The gradients are for atoms at rest. Vzz is the tensor's principal value of largest size. A coupling is the size of eQVzz/h, for the isotope's tabulated quadrupole moment Q (Stone, IAEA, INDC(NDS)-0833, 2021). A site's number counts its element's sites in the structure's order.", "Spin–orbit coupling is left out, which can move the gradients at and beside Hf. In our tests it moved some heavy elements' by next to nothing, and Bi's in Bi₂Se₃ by over half."], "caution": "Some of these results are doubtful; see the notes after them.", "structure": {"cell": {"a": 3.168, "c": 13.345}, "sites": [["Sc", "1a", 0, 0, 0], ["Mg", "2g", 0, 0, 0.3359], ["Mg", "2h", 0.5, 0.5, 0.1702], ["Hf", "1d", 0.5, 0.5, 0.5]], "relaxed_in": "r²SCAN", "starting_structure": "a calculated one from the Alexandria database"}, "values": {"sites": {"Sc": {"Vzz_1e21_V_per_m2": -0.83, "asymmetry": 0.15, "Vzz_axis": "along c", "isotope": "45Sc", "quadrupole_coupling_size_MHz": 4.43, "highest_NQR_line_MHz": 0.948}, "Mg1": {"Vzz_1e21_V_per_m2": -0.13, "asymmetry": 0.34, "isotope": "25Mg", "quadrupole_coupling_size_MHz": 0.644, "highest_NQR_line_MHz": 0.189}, "Mg2": {"Vzz_1e21_V_per_m2": -0.17, "asymmetry": 0.01, "isotope": "25Mg", "quadrupole_coupling_size_MHz": 0.828, "highest_NQR_line_MHz": 0.249}, "Hf": {"Vzz_1e21_V_per_m2": 10.0, "asymmetry": 0.18, "isotope": "177Hf", "quadrupole_coupling_size_MHz": 816, "highest_NQR_line_MHz": 174}}}, "ground_state": {"method": "r²SCAN", "program": "dft", "energy_above_hull_meV_per_atom": 50, "magnetic_order": "antiferromagnetic", "kind_of_order_is_decided_in_this_method": false}, "notes_on_the_results": {"notes": ["At Mg1, Mg2 and Hf, a coarser mesh of k-points may change the gradient by up to a quarter, or by 0.04 × 10²¹ V/m² where it is small.", "The gradients are those of the magnetic state, whose order, uneven filling of the orbitals or slight distortion can give a site a gradient or an asymmetry that the structure's symmetry forbids. Where it makes a site's atoms differ, the largest is given. Vzz runs from −0.13 to −0.11 at Mg1. An NQR line leaves out the hyperfine field of that order, which would split it.", "The remaining notes are on the crystal's structure and ground state.", "The magnetic order is undecided, since the lowest states are too close to rank with confidence. DFT often gives a metal weak moments that the real one lacks, so this one's may not be real.", "In its magnetic order, a distortion shifts atoms by up to 0.02 Å, which is averaged out in the structure that is given."]}, "run_times": {"this_property": ["r²SCAN single point with electric field gradients, 4 runs (24 atoms, spin-polarised): from 88 s (180 k-points) to 2.9 min (360 k-points) on 16 vCPUs (AMD EPYC), summing to 8.9 min."]}}